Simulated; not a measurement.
{"formula": "Rb2Pu2TiSe6", "space_group": "C2/m", "property": "effective masses", "method": {"name": "r²SCAN+rVV10 without spin–orbit coupling or phonons, as the bare bands' conductivity masses, averaged over each edge's carriers at 300 K", "program": "The DFT code and BoltzTraP2 26.3.1", "known_error": "Our tests don't cover masses that fail their checks, or that are from a gap under 0.1 eV."}, "notes": ["In reality an actinide's 5f bands are much changed by spin–orbit coupling and by correlation, which are left out, so the figures for any edge that is made of them are only a rough guide.", "The remaining notes are on the crystal's structure and ground state.", "A partly filled 5f shell has several states in r²SCAN, and a calculation can end in one that is up to 0.1 eV per atom above the lowest, with another gap and another ranking of the magnetic orders.", "r²SCAN puts the filled 5f levels of plutonium too high and the empty ones too low, so the real gap may be much wider than r²SCAN's.", "r²SCAN+rVV10 can choose the wrong magnetic order, or give one to a crystal that really has none."], "caution": "Some of these results are doubtful; see the notes after them.", "structure": {"cell": {"a": 7.137, "b": 12.117, "c": 8.355, "beta": 107.29}, "sites": [["Rb", "4g", 0, 0.1742, 0], ["Pu", "4h", 0, 0.3328, 0.5], ["Ti", "2c", 0, 0, 0.5], ["Se", "4i", 0.2346, 0, 0.3123], ["Se", "8j", 0.22, 0.1508, 0.6905]], "relaxed_in": "r²SCAN+rVV10", "starting_structure": "a calculated one from the Alexandria database"}, "values": {"electron_mass_mₑ": null, "hole_mass_mₑ": null}, "ground_state": {"method": "r²SCAN+rVV10", "program": "dft", "energy_above_hull_meV_per_atom": 48, "magnetic_order": "ferromagnetic", "kind_of_order_is_decided_in_this_method": false}, "notes_on_the_results": {"notes": ["Carrier masses, by BoltzTraP2 on the DFT code's bands in r²SCAN+rVV10 without spin–orbit coupling, whose gap is 0.06 eV. They are averaged over the carriers in all of a band edge's valleys at 300 K, with one relaxation time, and over magnetic domains. Below, k is in the reciprocal axes of the conventional cell. The figures in these notes are only a guide, and aren't given as values.", "Electrons, whose edge lies at the zone-boundary point k = (0, 1, 0): 0.81 mₑ along b, 1.59 at 5° from a and 7.94 at 5° from the normal to the ab plane, with a harmonic mean of 1.51. Their density-of-states mass, that of one band with both spins which would hold as many carriers as all their valleys do, is 1.09 mₑ. At the edge's own wavevector, the next band of its spin lies 0.15 eV higher. Among the states within 0.1 eV of the edge, that vertical distance falls to about 0.07 eV. The other spin's edge lies about 0.34 eV higher.", "Holes, whose edge lies at Γ: 0.21 mₑ along a, 0.48 along b and 32.7 normal to the ab plane, with a harmonic mean of 0.43. Their density-of-states mass, that of one band with both spins which would hold as many carriers as all their valleys do, is 0.61 mₑ. At the edge's own wavevector, the next band of its spin lies 0.39 eV lower. Among the states within 0.1 eV of the edge, that vertical distance falls to about 0.29 eV. The other spin's edge lies about 1.24 eV lower.", "With a gap under 0.1 eV the masses are unsure, since a slight error in the levels could close it, or change a light mass greatly.", "The remaining notes are on the crystal's structure and ground state.", "The ground state's moments on plutonium are the spins alone, without the orbital moments that spin–orbit coupling brings. The real moments on plutonium, and their order, may be quite different, or they may vanish.", "The magnetic order is undecided, since an order that lay near or below parallel spins in rougher runs has no final run on this structure.", "The gap depends on the magnetic order: on the k-points of the final runs in r²SCAN+rVV10, an order with opposed spins at +5.9 meV per Pu has a gap of about 0.5 eV, where the given order has none.", "A distortion to a lower symmetry strains the crystal by up to 0.4%, which is averaged out in the structure that is given."]}, "run_times": {"this_property": ["r²SCAN+rVV10 single point with band energies, 5 runs (11 atoms, 280 k-points, spin-polarised): from 4.5 min (bands at 320 k-points) to 13 min (bands at 86 k-points) on 16 vCPUs, summing to 44 min.", "BoltzTraP2, band interpolation and Boltzmann transport (11 atoms, 10 bands, 604 irreducible k-points): 8 s on 4 vCPUs (AMD EPYC).", "Together these used 12 vCPU-hours."]}}